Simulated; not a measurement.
{"formula": "La3Mg3Ir2Au", "space_group": "P-62m", "property": "Mössbauer parameters", "of": {"nucleus": "193Ir"}, "method": {"name": "r²SCAN", "program": "dft", "known_error": "These runs use's own PAW data, which differ from the ground state's."}, "notes": ["Spin–orbit coupling is left out, which can move the gradients at and beside Ir and Au. In our tests it moved some heavy elements' by next to nothing, and Bi's in Bi₂Se₃ by over half."], "values": {"sites": {"Ir": {"isomer_shift_mm_per_s": 2.26, "quadrupole_splitting_mm_per_s": 2.66, "Vzz_1e21_V_per_m2": 17.3, "asymmetry": 0, "Vzz_axis": "along c"}}}, "structure": {"cell": {"a": 7.617, "c": 4.151}, "sites": [["La", "3f", 0.4261, 0, 0], ["Mg", "3g", 0.7579, 0, 0.5], ["Ir", "2d", "1/3", "2/3", 0.5], ["Au", "1a", 0, 0, 0]], "relaxed_in": "r²SCAN", "starting_structure": "a calculated one from the Open Quantum Materials Database"}, "ground_state": {"method": "r²SCAN", "program": "dft", "energy_above_hull_meV_per_atom": 0, "magnetic_order": "none"}, "notes_on_the_results": {"notes": ["The parameters are for atoms at rest. Velocities are for the γ ray of 73 keV. The splitting has the sign of eQVzz, for the ground level's tabulated quadrupole moment Q of +751 mb (Stone, IAEA, INDC(NDS)-0833, 2021).", "By Löwdin's projections in the DFT code, Ir's d orbitals hold 8.29 electrons, and dxy + dx²−y² − (dxz + dyz)/2 − dz² is +0.01, with z along the axis of Vzz. These counts move charge from anions to cations, so they compare only between sites with like neighbours, and to about 0.03 electron. A positive imbalance makes Vzz more positive, but uneven p orbitals, which aren't counted, often outweigh it.", "The isomer shift is against Ir metal, from the density at the nucleus by a straight line that is fitted to the measured shifts of 7 sites. So few sites make the known error itself unsure, and five of them are complex ions, which we calculated in salts of our own choice."]}, "run_times": {"this_property": ["r²SCAN single point with electric field gradients (9 atoms, 2,420 k-points): 3.5 min on 4 vCPUs (Intel Xeon).", "r²SCAN single point with electric field gradients on a coarser k-mesh as a check (9 atoms, 1,215 k-points): 2.1 min on 4 vCPUs (Intel Xeon).", "r²SCAN single point (9 atoms, 588 k-points): 30 s on 4 vCPUs (AMD EPYC).", "Together these used 24 vCPU-minutes."]}}